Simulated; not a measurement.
{"formula": "CsSeCN", "space_group": "Pnma", "property": "phonon spectrum", "method": {"name": "harmonic phonons by finite displacements in r²SCAN+rVV10", "program": "The DFT code for the forces and phonopy 4.13 for the interpolation, with our own scripts for the force constants and sums", "known_error": "In our tests of r²SCAN on insulators without moments, the highest optical frequency at Γ, without any longitudinal shift, was typically 1.3% from the measured one (91 crystals) and the entropy at 298 K 1.2% (62), with nine in ten within about 6 and 4%, but one soft polar mode was 30% too low."}, "notes": ["The force constants are from frozen waves at 8 distinct wavevectors, on a superlattice that is at least 12 Å across.", "The LO–TO splitting is from Born charges and ε∞ found by perturbation theory with r²SCAN.", "The optical frequencies at Γ are without the shift of the longitudinal modes.", "The sums over the modes are given whether or not the crystal survives to each temperature, and leave out anharmonicity and thermal expansion.", "An instability between the calculated wavevectors could be missed, as could a weak one to a uniform strain.", "The Debye temperature is that of a Debye spectrum with the same mean frequency, and can lie far from the usual one, which rests on the sound waves.", "The dispersion's lines are in the reciprocal axes of the conventional cell, and run from Γ up to the wave that doubles the primitive cell. A point with * is interpolated, which is least sure for the lowest branches, and can make a real mode imaginary. At ζ = 0 the longitudinal modes have their shift for that direction.", "Wavevectors q are in the reciprocal axes of the conventional cell.", "The remaining notes are on the crystal's structure and ground state.", "The gap in r²SCAN+rVV10 is typically 20 to 30% too narrow, by our tests."], "values": {"has_imaginary_modes": false, "highest_frequency_cm-1": 2107, "optical_frequencies_at_gamma_cm-1": [37, 37, 40, 41, 44, 51, 51, 55, 56, 60, 61, 65, 67, 69, 70, 71, 71, 72, 72, 80, 83, 126, 130, 130, 133, 135, 140, 150, 150, 437, 438, 439, 440, 450, 451, 452, 452, 595, 595, 597, 597, 2080, 2088, 2088, 2092], "highest_longitudinal_frequency_at_gamma_cm-1": 2107, "frequencies_at_zone_boundary_cm-1": {"q = (0, 0, 1/2)": [21, 21, 31, 31, 33, 33, 44, 44, 50, 50, 52, 52, 58, 58, 68, 68, 72, 72, 75, 75, 77, 77, 78, 78, 127, 127, 132, 132, 136, 136, 160, 160, 438, 438, 438, 438, 450, 450, 452, 452, 595, 595, 597, 597, 2085, 2085, 2097, 2097], "q = (1/2, 0, 0)": [23, 23, 32, 32, 40, 40, 42, 42, 50, 50, 51, 51, 63, 63, 65, 65, 66, 66, 67, 67, 78, 78, 87, 87, 128, 128, 131, 131, 142, 142, 150, 150, 438, 438, 439, 439, 451, 451, 452, 452, 596, 596, 596, 596, 2081, 2081, 2100, 2100], "q = (1/2, 0, 1/2)": [27, 27, 28, 28, 34, 34, 36, 36, 47, 47, 54, 54, 66, 66, 67, 67, 69, 69, 71, 71, 76, 76, 82, 82, 128, 128, 131, 131, 147, 147, 149, 149, 437, 437, 438, 438, 451, 451, 452, 452, 596, 596, 596, 596, 2084, 2084, 2100, 2100], "q = (0, 1/2, 0)": [27, 27, 27, 27, 48, 48, 54, 54, 58, 58, 58, 58, 61, 61, 66, 66, 68, 68, 68, 68, 74, 74, 82, 82, 125, 125, 138, 138, 140, 140, 150, 150, 437, 437, 439, 439, 451, 451, 454, 454, 595, 595, 597, 597, 2086, 2086, 2086, 2086], "q = (1/2, 1/2, 1/2)": [30, 30, 30, 30, 46, 46, 46, 46, 58, 58, 58, 58, 60, 60, 60, 60, 71, 71, 71, 71, 80, 80, 80, 80, 129, 129, 129, 129, 147, 147, 147, 147, 437, 437, 437, 437, 452, 452, 452, 452, 596, 596, 596, 596, 2088, 2088, 2088, 2088], "q = (0, 1/2, 1/2)": [32, 32, 34, 34, 44, 44, 46, 46, 58, 58, 58, 58, 60, 60, 67, 67, 69, 69, 72, 72, 78, 78, 79, 79, 127, 127, 132, 132, 138, 138, 156, 156, 438, 438, 438, 438, 450, 450, 454, 454, 595, 595, 597, 597, 2087, 2087, 2088, 2088], "q = (1/2, 1/2, 0)": [36, 36, 36, 36, 47, 47, 47, 47, 56, 56, 56, 56, 62, 62, 62, 62, 67, 67, 67, 67, 80, 80, 80, 80, 130, 130, 130, 130, 146, 146, 146, 146, 438, 438, 438, 438, 452, 452, 452, 452, 596, 596, 596, 596, 2087, 2087, 2087, 2087]}, "dispersion_cm-1": {"(ζ, 0, 0)": {"ζ = 0": [0, 0, 0, 37, 37, 40, 41, 44, 51, 51, 55, 56, 60, 61, 65, 67, 69, 70, 71, 71, 72, 80, 83, 91, 126, 129, 130, 133, 135, 140, 150, 159, 437, 439, 439, 440, 450, 451, 452, 453, 595, 595, 597, 597, 2080, 2088, 2088, 2107], "ζ = 1/4*": [11, 17, 25, 33, 38, 42, 42, 42, 48, 48, 54, 56, 60, 62, 62, 65, 67, 69, 70, 71, 75, 78, 84, 90, 126, 129, 130, 132, 137, 143, 148, 156, 437, 438, 439, 440, 450, 451, 452, 452, 595, 596, 596, 597, 2080, 2084, 2094, 2105], "ζ = 1/2": [23, 23, 32, 32, 40, 40, 42, 42, 50, 50, 51, 51, 63, 63, 65, 65, 66, 66, 67, 67, 78, 78, 87, 87, 128, 128, 131, 131, 142, 142, 150, 150, 438, 438, 439, 439, 451, 451, 452, 452, 596, 596, 596, 596, 2081, 2081, 2100, 2100]}, "(0, ζ, 0)": {"ζ = 0": [0, 0, 0, 37, 37, 40, 41, 44, 51, 51, 55, 56, 60, 61, 65, 67, 69, 70, 71, 72, 73, 76, 80, 83, 126, 130, 133, 135, 140, 150, 150, 158, 437, 438, 439, 440, 450, 451, 452, 453, 595, 595, 597, 597, 2080, 2088, 2088, 2092], "ζ = 1/4*": [14, 14, 33, 37, 40, 48, 49, 49, 51, 52, 52, 58, 59, 61, 64, 66, 68, 69, 70, 71, 75, 76, 81, 83, 125, 128, 133, 136, 139, 149, 149, 154, 437, 438, 439, 440, 450, 451, 453, 453, 595, 595, 597, 597, 2081, 2087, 2087, 2090], "ζ = 1/2": [27, 27, 27, 27, 48, 48, 54, 54, 58, 58, 58, 58, 61, 61, 66, 66, 68, 68, 68, 68, 74, 74, 82, 82, 125, 125, 138, 138, 140, 140, 150, 150, 437, 437, 439, 439, 451, 451, 454, 454, 595, 595, 597, 597, 2086, 2086, 2086, 2086]}, "(0, 0, ζ)": {"ζ = 0": [0, 0, 0, 37, 37, 40, 41, 44, 51, 51, 55, 56, 60, 61, 65, 67, 69, 70, 71, 71, 72, 73, 83, 91, 126, 129, 130, 133, 140, 150, 150, 150, 437, 438, 439, 440, 450, 451, 452, 453, 595, 595, 597, 597, 2080, 2088, 2092, 2098], "ζ = 1/4*": [11, 16, 28, 30, 41, 41, 42, 43, 45, 47, 51, 57, 59, 60, 66, 68, 71, 72, 72, 72, 74, 76, 79, 87, 126, 128, 131, 132, 137, 141, 154, 158, 437, 438, 439, 439, 450, 451, 452, 452, 595, 595, 597, 597, 2081, 2087, 2094, 2098], "ζ = 1/2": [21, 21, 31, 31, 33, 33, 44, 44, 50, 50, 52, 52, 58, 58, 68, 68, 72, 72, 75, 75, 77, 77, 78, 78, 127, 127, 132, 132, 136, 136, 160, 160, 438, 438, 438, 438, 450, 450, 452, 452, 595, 595, 597, 597, 2085, 2085, 2097, 2097]}}, "density_of_states": {"bin_width_cm-1": 200, "percent_of_modes": [67, 0, 25, 0, 0, 0, 0, 0, 0, 0, 8]}, "mean_frequency_cm-1": 349, "mean_frequency_by_element_cm-1": {"Cs": 57, "C": 718, "N": 514, "Se": 107}, "debye_temperature_of_the_mean_frequency_K": 670, "widest_gap_cm-1": 1483, "branch_groups": [{"branches": 24, "range_cm-1": [0, 91], "kinetic_energy_percent": {"Cs": 48, "Se": 45}}, {"branches": 8, "range_cm-1": [125, 160], "kinetic_energy_percent": {"N": 72, "C": 20}}, {"branches": 4, "range_cm-1": [437, 440], "kinetic_energy_percent": {"C": 74, "N": 25}}, {"branches": 4, "range_cm-1": [450, 454], "kinetic_energy_percent": {"C": 79, "N": 19}}, {"branches": 4, "range_cm-1": [595, 597], "kinetic_energy_percent": {"N": 46, "C": 31, "Se": 23}}, {"branches": 4, "range_cm-1": [2080, 2107], "kinetic_energy_percent": {"C": 59, "N": 41}}], "zero_point_energy_meV_per_atom": 64.9, "vibrational_free_energy_meV_per_atom": {"50 K": 63, "100 K": 56, "200 K": 31, "298 K": -4, "600 K": -147, "1000 K": -392}, "vibrational_entropy_J_per_K_mol_atoms": {"50 K": 8.9, "100 K": 18.2, "200 K": 29.8, "298 K": 37.6, "600 K": 52.6, "1000 K": 64.4}, "isochoric_heat_capacity_J_per_K_mol_atoms": {"50 K": 11.2, "100 K": 15.1, "200 K": 18.5, "298 K": 20.4, "600 K": 22.5, "1000 K": 23.6}, "isochoric_specific_heat_at_298_K_J_per_g_K": 0.342, "mean_on_site_force_constant_N_per_m": {"Cs": 30, "C": 703, "N": 572, "Se": 162}, "rms_displacement_along_one_axis_at_298_K_Å": {"Cs": 0.18, "C": 0.168, "N": 0.199, "Se": 0.19}, "rms_displacement_along_one_axis_at_0_K_Å": {"Cs": 0.052, "C": 0.071, "N": 0.084, "Se": 0.06}, "rms_displacement_by_axis_at_298_K_Å": {"Cs": {"a": 0.191, "b": 0.165, "c": 0.183}, "C": {"a": 0.176, "b": 0.161, "c": 0.167}, "N": {"a": 0.195, "b": 0.209, "c": 0.193}, "Se": {"a": 0.188, "b": 0.191, "c": 0.191}}}, "measured": ["Measured: highest zone-centre phonon 2057 cm⁻¹ (powder, Raman)."], "structure": {"cell": {"a": 8.086, "b": 6.3, "c": 8.483}, "sites": [["Cs", "4c", 0.1803, 0.25, 0.1147], ["C", "4c", 0.1828, 0.25, 0.5564], ["N", "4c", 0.2968, 0.25, 0.4703], ["Se", "4c", 0.0156, 0.25, 0.6939]], "relaxed_in": "r²SCAN+rVV10", "starting_structure": "a calculated one from the Open Quantum Materials Database"}, "ground_state": {"method": "r²SCAN+rVV10", "program": "dft", "energy_above_hull_meV_per_atom": 125, "magnetic_order": "none"}, "notes_on_the_results": {"notes": ["The zone's boundary is listed only where a wave doubles the cell. The softest mode there has 59% of its kinetic energy on Cs and 31% on Se, and moves the atoms mostly along b."]}, "run_times": {"this_property": ["r²SCAN+rVV10 single point (16 atoms, 32 k-points): 10 s on 4 vCPUs (AMD EPYC).", "r²SCAN+rVV10 single point, 65 runs: from 7 s (16 atoms, 32 k-points) to 23 s (32 atoms, 16 k-points) on 16 vCPUs, summing to 15 min.", "r²SCAN DFPT permittivity and Born charges with their ground state (16 atoms, 24 k-points, further k-points of its own for the field's response): 14 s on 16 vCPUs (AMD EPYC).", "phonopy, phonon spectrum and thermal properties from given force constants (16 atoms): 3 s on 4 vCPUs (AMD EPYC).", "phonopy, phonon density of states from given force constants (16 atoms): 2 s on 4 vCPUs (AMD EPYC).", "phonopy, phonon dispersion from given force constants (16 atoms): 2 s on 4 vCPUs (AMD EPYC).", "Together these used 4.2 vCPU-hours."]}}